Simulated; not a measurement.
{"series": "Loss of an alkene from OiPr in Sn(OiPr)Z3, in the gas", "what_changes": "the ligand Z, which stays", "about": "These values are gathered from the members' own records, and the series may have further members that aren't given here. A pair of members is compared in the methods that have both. The methods disagree on it if two put it in opposite orders, each by more than any stated margin, and it's otherwise too close to tell if one is within that margin. Signs are counted likewise. A percentage is null where the mean size is within the margin. Agreement between methods doesn't show that they're right.", "quantities": [{"quantity": "the reaction's enthalpy at 298 K, in kJ/mol", "methods_and_checks": ["Single points, in Gaussian bases, on PBE0-D3(BJ) structures, with shared vibrational and spin–orbit terms. CCSD(T) is in a triple-zeta basis, with MP2's correction to quadruple zeta. A member may never have been made. The check that follows covers only the members that are marked as within it. On 16 measured enthalpies of reductive elimination (of H2, CH4, SiH4 or a halogen, mostly from groups 13 and 14), ωB97M-V is off by a mean of 11 kJ/mol (3.7%), and passes the marks that were set beforehand."], "members": [{"member": "SnH3(OiPr) (Z = H)", "ωB97M-V": 59.3, "PBE0-D3(BJ)": 67.5, "r²SCAN-D4": 63.3, "ωB97M(2)": 61.6, "CCSD(T)": 57.5}, {"member": "SnMe3(OiPr) (Z = Me)", "ωB97M-V": 60.6, "PBE0-D3(BJ)": 68.3, "r²SCAN-D4": 63.8, "ωB97M(2)": 62.3, "CCSD(T)": 58.6}, {"member": "SnCl3(OiPr) (Z = Cl)", "ωB97M-V": 65.7, "PBE0-D3(BJ)": 73.8, "r²SCAN-D4": 69.8, "ωB97M(2)": 68.8, "CCSD(T)": 64.8}, {"member": "Sn(OiPr)4 (Z = OiPr, isopropoxo)", "ωB97M-V": 65.5, "PBE0-D3(BJ)": 71.8, "r²SCAN-D4": 67.4, "ωB97M(2)": 66.1}], "agreement": {"margin": 4.0, "all methods": {"on_each_member's_sign": {"agree": 4, "disagree": 0}, "on_each_pair's_order": {"agree": 3, "disagree": 0, "too_close_to_tell": 3}}, "PBE0-D3(BJ) against ωB97M-V": {"on_each_member's_sign": {"agree": 4, "disagree": 0}, "on_each_pair's_order": {"agree": 3, "disagree": 0, "too_close_to_tell": 3}, "mean_difference": 7.57, "mean_absolute_difference_as_percent_of_the_mean_size": 12.1, "mean_absolute_difference_in_changes_between_members_as_percent_of_their_mean_size": 25.3}, "r²SCAN-D4 against ωB97M-V": {"on_each_member's_sign": {"agree": 4, "disagree": 0}, "on_each_pair's_order": {"agree": 3, "disagree": 0, "too_close_to_tell": 3}, "mean_difference": 3.3, "mean_absolute_difference_as_percent_of_the_mean_size": 5.3, "mean_absolute_difference_in_changes_between_members_as_percent_of_their_mean_size": 30.7}, "ωB97M(2) against ωB97M-V": {"on_each_member's_sign": {"agree": 4, "disagree": 0}, "on_each_pair's_order": {"agree": 3, "disagree": 0, "too_close_to_tell": 3}, "mean_difference": 1.92, "mean_absolute_difference_as_percent_of_the_mean_size": 3.1, "mean_absolute_difference_in_changes_between_members_as_percent_of_their_mean_size": 33.6}, "CCSD(T) against ωB97M-V": {"on_each_member's_sign": {"agree": 3, "disagree": 0}, "on_each_pair's_order": {"agree": 2, "disagree": 0, "too_close_to_tell": 1}, "mean_difference": -1.57, "mean_absolute_difference_as_percent_of_the_mean_size": 2.5, "mean_absolute_difference_in_changes_between_members_as_percent_of_their_mean_size": 17.2}}}, {"quantity": "the saddle point's enthalpy over the separate reactants at 298 K, in kJ/mol", "methods_and_checks": ["Single points, in Gaussian bases, on PBE0-D3(BJ) structures, with shared vibrational and spin–orbit terms. CCSD(T) is in a triple-zeta basis, with MP2's correction to quadruple zeta. A member may never have been made. The check that follows covers only the members that are marked as within it. A check on 9 measured activation energies (of β-hydride elimination from alkyls of B, Al and Ga, and of the decay of SiH4, Si2H6 and GeH4) missed its marks, as only 5 gave a saddle in PBE0. With ωB97M-V added for such saddles, 9 of the same cases give one, and ωB97M-V is off by a mean of 10 kJ/mol (6.3%), and most on Si2H6, whose saddle lies under its products. Its changes between like molecules are 83% off, and too few are clear for a verdict."], "members": [{"member": "SnH3(OiPr) (Z = H)", "ωB97M-V": 251.7, "PBE0-D3(BJ)": 243.4, "r²SCAN-D4": 229.7, "ωB97M(2)": 251.9, "CCSD(T)": 254.4}, {"member": "SnMe3(OiPr) (Z = Me)", "ωB97M-V": 255.0, "PBE0-D3(BJ)": 247.8, "r²SCAN-D4": 238.1, "ωB97M(2)": 255.9, "CCSD(T)": 257.4}, {"member": "SnCl3(OiPr) (Z = Cl)", "ωB97M-V": 228.9, "PBE0-D3(BJ)": 221.2, "r²SCAN-D4": 204.9, "ωB97M(2)": 227.8, "CCSD(T)": 233.1}, {"member": "Sn(OiPr)4 (Z = OiPr, isopropoxo)", "ωB97M-V": 246.5, "PBE0-D3(BJ)": 238.9, "r²SCAN-D4": 223.5, "ωB97M(2)": 244.5}], "agreement": {"margin": 4.0, "all methods": {"on_each_member's_sign": {"agree": 4, "disagree": 0}, "on_each_pair's_order": {"agree": 5, "disagree": 0, "too_close_to_tell": 1}}, "PBE0-D3(BJ) against ωB97M-V": {"on_each_member's_sign": {"agree": 4, "disagree": 0}, "on_each_pair's_order": {"agree": 5, "disagree": 0, "too_close_to_tell": 1}, "mean_difference": -7.7, "mean_absolute_difference_as_percent_of_the_mean_size": 3.1, "mean_absolute_difference_in_changes_between_members_as_percent_of_their_mean_size": 4.1}, "r²SCAN-D4 against ωB97M-V": {"on_each_member's_sign": {"agree": 4, "disagree": 0}, "on_each_pair's_order": {"agree": 5, "disagree": 0, "too_close_to_tell": 1}, "mean_difference": -21.5, "mean_absolute_difference_as_percent_of_the_mean_size": 8.7, "mean_absolute_difference_in_changes_between_members_as_percent_of_their_mean_size": 26.7}, "ωB97M(2) against ωB97M-V": {"on_each_member's_sign": {"agree": 4, "disagree": 0}, "on_each_pair's_order": {"agree": 5, "disagree": 0, "too_close_to_tell": 1}, "mean_difference": -0.5, "mean_absolute_difference_as_percent_of_the_mean_size": 0.4, "mean_absolute_difference_in_changes_between_members_as_percent_of_their_mean_size": 12.0}, "CCSD(T) against ωB97M-V": {"on_each_member's_sign": {"agree": 3, "disagree": 0}, "on_each_pair's_order": {"agree": 2, "disagree": 0, "too_close_to_tell": 1}, "mean_difference": 3.1, "mean_absolute_difference_as_percent_of_the_mean_size": 1.3, "mean_absolute_difference_in_changes_between_members_as_percent_of_their_mean_size": 6.9}}}]}